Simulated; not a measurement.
{"formula": "ScPd2Ge", "space_group": "Cmcm", "property": "orbital make-up of the electronic states", "method": {"name": "r²SCAN, with Löwdin's projections of the states", "program": "our DFT code", "known_error": "In our tests on 61 crystals, our DFT code and VASP agreed within 0.05 eV on a centre and 1 point on a share nine times in ten, but another choice of orbitals often changes a share by 10 to 60% of itself, and typically moves a centre by 0.1 eV, or by 0.3 for an early metal's d and 0.7 for a metal's p."}, "notes": ["Our DFT code projects the states on free atoms' orbitals, made orthogonal by Löwdin's method, and our own script averages over energy, so counts and shares are approximate.", "A shell's centre is the mean energy of the middle 80% of its filled states, over all its element's atoms, and its marks are the means around their 10% and 90% points. Its count includes its share of the bonds, so a formally empty shell has one too.", "Energies are from the Fermi level, and states are counted down to −12 eV, or −17 for Sc 3d, Ge 4s and Ge 4p. A shell may have gaps between its marks, so its centre is a mean and needn't be a level. Weight in a distant band can pull a mark far out, and the centre too.", "Densities of states are of both spins, and are converged to about 5%, except beside narrow peaks and in dips. Those at the Fermi level are averaged over about 0.1 eV, so beside a steep edge they take in its tail.", "The rest of the states lies in shells that aren't named, such as most elements' outer s, or in no orbital, as between the atoms. Most metals' empty p shells aren't projected on, so their neighbours' counts and shares take in part of that weight.", "The d shell of Sc is wide enough to take in part of the neighbours' states, so its weight in the filled states and at the Fermi level can be too high."], "structure": {"cell": {"a": 3.644, "b": 10.125, "c": 7.187}, "sites": [["Sc", "4c", 0, 0.0417, 0.25], ["Pd", "8f", 0, 0.3656, 0.0529], ["Ge", "4c", 0, 0.76, 0.25]], "relaxed_in": "r²SCAN", "starting_structure": "a calculated one from the Alexandria database"}, "values": {"filled_shells": {"Sc 3d": {"electrons_per_atom": 1.7, "centre_eV": -2.26, "lower_mark_eV": -5.6, "upper_mark_eV": -0.3}, "Pd 4d": {"electrons_per_atom": 9.3, "centre_eV": -3.61, "lower_mark_eV": -5.2, "upper_mark_eV": -2.0}, "Ge 4s": {"electrons_per_atom": 1.4, "centre_eV": -9.28, "lower_mark_eV": -10.7, "upper_mark_eV": -2.2}, "Ge 4p": {"electrons_per_atom": 3.0, "centre_eV": -3.84, "lower_mark_eV": -5.9, "upper_mark_eV": -0.7}}, "states_at_the_fermi_level_per_eV_per_atom": 0.39, "mean_states_per_eV_per_atom_in_ranges_from_the_fermi_level": {"−1.5 to 0 eV": 0.44, "−0.3 to 0 eV": 0.35, "0 to 0.3 eV": 0.4, "0 to 1.5 eV": 0.49}, "shares_at_the_fermi_level_percent": {"Sc 3d": 35, "Ge 4p": 26, "Pd 4d": 24, "Ge 4s": 2, "the rest": 13}, "states_at_the_fermi_level_per_eV_per_atom_of_its_element": {"Sc 3d": 0.55, "Pd 4d": 0.18, "Ge 4s": 0.024, "Ge 4p": 0.41}}, "ground_state": {"method": "r²SCAN", "program": "our DFT code", "energy_above_hull_meV_per_atom": 28, "magnetic_order": "none"}, "notes_on_the_results": {"notes": ["Within 1.5 eV of the Fermi level the density of states, per eV and atom and averaged over about 0.1 eV, is highest (0.70) at +0.60 eV. It stays above half of that from −0.13 to +1.38 eV. Within 1.5 eV of the Fermi level it is lowest (0.33) at +1.40 eV."]}, "run_times": {"this_property": ["Our DFT code, r²SCAN single point with density of states (8 atoms, 500 k-points, 3,249-point k-mesh for the density of states): 25 s on 16 vCPUs (AMD EPYC)."]}}